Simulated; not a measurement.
{"formula": "Ba2RuO5", "space_group": "I4mm", "property": "large polarons", "method": {"name": "r²SCAN, by Fröhlich's model and Feynman's solution of it, from the band masses, the Born charges and the vibrations at Γ", "program": "dft", "known_error": "In our tests on six simple semiconductors and halides, the electrons' coupling lay within 20% of the value that follows from measurements in five (listed by Devreese, arXiv:cond-mat/0004497) and was half of it in CuCl (whose measured phonon we took from memory), and holes, edges of d or f bands and compounds of Pb, Bi or Po weren't tested."}, "notes": ["Masses are in electron masses, at the polar phonons' energy from each band edge, and α is the Fröhlich coupling. The model leaves out short-range forces, which can trap a carrier whatever its α.", "Here k is in the reciprocal vectors of the cell that is given."], "caution": "Some of these results are doubtful; see the notes after them.", "values": {"electron_frohlich_coupling": null, "electron_polaron_binding_meV": null, "electron_polaron_mass_m_e": null, "hole_frohlich_coupling": 5.36, "hole_polaron_binding_meV": 179, "hole_polaron_mass_m_e": 15, "mean_longitudinal_polar_phonon_meV": 31}, "structure": {"cell": {"a": 6.156, "c": 7.36}, "sites": [["Ba", "4b", 0, 0.5, 0], ["Ru", "2a", 0, 0, 0.2005], ["O", "2a", 0, 0, 0.9704], ["O", "8c", 0.2062, 0.2062, 0.2802]], "relaxed_in": "r²SCAN", "starting_structure": "a calculated one from the Alexandria database"}, "ground_state": {"method": "r²SCAN", "program": "dft", "energy_above_hull_meV_per_atom": 106, "magnetic_order": "none"}, "notes_on_the_results": {"notes": ["ε∞ is 4.29 and ε₀ is 11.1, and 1/ε∞ − 1/ε₀, as a mean over directions, is 0.143. The longitudinal polar modes that screen most lie between 22 and 86 meV. One mean stands for them only roughly.", "Electrons, at the zone-boundary point k = (0.5, 0, 0.5): the conductivity mass is 3.2, and α uses ⟨√m⟩² = 4.4. Summed over the polar modes, α is 6.80, and with a mean phonon of 30 meV the length √(ħ/2mω) is 5.3 Å. The polaron is bound by 236 meV, and its mass is 610. With the band's anisotropy, the coupling is taken to add to the polaron's mass as α = 11.08 would in a round band. By direction and band, the masses run from about 1.5 to 74 or more, so one mass stands for them only roughly. The polaron's binding and mass are unsure, since so strongly coupled a carrier may well trap itself and hop, which a large polaron's model doesn't describe. None of these numbers for the electrons counts as a value, since in r²SCAN another valley at a point near k = (0.69, 0, 0), or a flat stretch of the band, lies within 0.05 eV of their edge, and the model leaves that out.", "Holes, at Γ: the conductivity mass is 3.0, and α uses ⟨√m⟩² = 3.0. Summed over the polar modes, α is 5.36, and with a mean phonon of 31 meV the length √(ħ/2mω) is 6.5 Å. The polaron is bound by 179 meV, and its mass is 15.", "With so narrow a calculated gap, ε∞ and a light band's mass can be far off, and the polarons' values with them.", "The remaining notes are on the crystal's structure and ground state.", "Another structure of this formula, one from OQMD in space group P4/mmm, lies 34 meV per atom below the crystal.", "At its size, the gap in r²SCAN is typically 20 to 40% too narrow, by our tests, and can be under half the real one."]}, "run_times": {"this_property": ["r²SCAN DFPT Γ-point phonons, permittivity and Born charges with their ground state (8 atoms, 192 k-points, further k-points of its own for the field's response): 96 s on 4 vCPUs (Intel Xeon 6975P-C).", "r²SCAN single point with band energies, 4 runs (8 atoms, 192 k-points): from 11 s (bands at 11 k-points) to 17 s (bands at 105 k-points) on 4 vCPUs (AMD EPYC), summing to 52 s.", "Together these used 9.9 vCPU-minutes."]}}